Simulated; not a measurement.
{"formula": "RbK3Th2Te6", "space_group": "C2/m", "property": "Bader charges", "method": {"name": "r²SCAN+rVV10, with Bader's analysis of the density", "program": "our DFT code", "known_error": "In our tests on over 100 crystals, our DFT code's and VASP's mean charges of an element differed by 0.01 e in the median, and by about 0.3 e at most, in perchlorates, where our DFT code's match a calculation with all the electrons."}, "notes": ["A Bader charge is not an oxidation state: in a salt it's usually smaller, and in an alloy it also counts how the atoms share the space.", "Our own script averages the atoms' charges, and gives any maximum of the density on a bond between two like atoms of a non-metal or metalloid to those atoms.", "The values leave out spin–orbit coupling.", "The remaining notes are on the crystal's structure and ground state.", "The gap in r²SCAN+rVV10 is typically 20 to 30% too narrow, by our tests.", "With spin–orbit coupling a gap in r²SCAN+rVV10 is usually too narrow, so it needn't be nearer the real one than the gap without."], "structure": {"cell": {"a": 21.032, "b": 4.664, "c": 9.963, "beta": 104.04}, "sites": [["Rb", "2a", 0, 0, 0], ["K", "2c", 0, 0, 0.5], ["K", "4i", 0.3457, 0, 0.1666], ["Th", "4i", 0.3352, 0, 0.6679], ["Te", "4i", 0.177, 0, 0.1266], ["Te", "4i", 0.1761, 0, 0.5605], ["Te", "4i", 0.4808, 0, 0.7304]], "relaxed_in": "r²SCAN+rVV10", "starting_structure": "a calculated one from the Alexandria database"}, "values": {"mean_charges_e": {"Rb": 0.76, "K": 0.8, "Th": 2.06, "Te": -1.21}, "mean_basin_volumes_Å3": {"Rb": 28.1, "K": 23.5, "Th": 24.7, "Te": 54.3}}, "ground_state": {"method": "r²SCAN+rVV10", "program": "our DFT code", "energy_above_hull_meV_per_atom": 42, "magnetic_order": "none"}, "run_times": {"this_property": ["Our DFT code, r²SCAN+rVV10 single point with Bader charges (12 atoms, 96 k-points): 25 s on 16 vCPUs (Intel Xeon)."]}}